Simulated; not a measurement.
{"step": "Ru(CH2CHCHCH2)(CO)3* → Ru(CH2CHCHCH)(CO)3* + H*", "covered_by": "O*, 16 in the cell, or 10.1 a nm²", "face": "Ru(0001)", "about": "Part of a network of reactions for the thermal atomic layer deposition of Ru on itself. The slab was cut from the crystal at rev-vdW-DF2's lattice (a = 2.711, c = 4.276 Å), and is 6.4 Å thick, with its lowest 50% of atoms held. In rev-vdW-DF2's tests of this slab with Cl, CO and an adatom, a finer k-mesh than the energies' moved an energy of adsorption by up to 0.01 eV (0.5%), a wider cell (where the site was the same) by 0.01 eV (0.6%), and more held layers by 0.07 eV (3.3%), where the percentages are of those energies' mean size.", "method": "Plane-wave PAW DFT in our DFT code. rev-vdW-DF2 made the structures and vibrations, from starts that learned potentials proposed, and r²SCAN+rVV10, optB88-vdW and RPBE are single points on those structures. optB88-vdW is close kin to rev-vdW-DF2, so their agreement shows little. RPBE has no dispersion, so it binds large fragments too weakly, to the slab and to each other. A star marks what is adsorbed. Energies are electronic, with no zero-point energy unless they say so. PET-MAD ran with D3 dispersion. The slab is Ru100, with its lowest 50 atoms held, in a cell of 1.59 nm² by 25 Å, with a dipole correction. Its k-mesh is 2×2 shifted for structures and 3×3 shifted for energies, which are extrapolated from a Gaussian smearing of 0.2 eV. Each energy had a search for lower electronic states. rev-vdW-DF2's also tested for a magnet, and the other methods have spin only where it found one. In a bond or a structure the slab's atoms are marked (s) and the layer's (l), and z is from the slab's highest atom under the layer alone. Atoms count as bonded within 1.22 times the sum of their covalent radii plus 0.1 Å, and hollows of different stacking aren't told apart. Wavenumbers are with the slab held still, so by the reduced mass the stretch of a bond to one of its atoms is too low, by up to about half where that atom is much the lighter. The layer is held still too, so the stretch of a heavy atom's bond to one of its light atoms can be several times too low. The layer's copies are spectators, and whatever the equation names is added to them. Every structure has that same count, which stay whole on the slab but are arranged anew, and its energy is taken against the layer alone, as its own search arranged it, which needn't be the lowest way. What is added can squeeze the spectators into the rest of a small cell, which can cost more than on a wide face at this coverage. Only a metal atom that is added, bare or in a complex, may bond to spectators, and not if one of its ligands is their like. Any other bond to one counts as another species, and so as another step. Whether such a layer would form, or last at a process's temperature, isn't tested here. Each reactant and product is at its lowest found, in a cell of its own with the whole layer. But Ru(CH2CHCHCH2)(CO)3* was sought by landing the free molecule, so a lower form may lie behind a barrier. A path may pass through such a form, and the values still count from the given one.", "the_layer_alone_in_rev-vdW-DF2": {"copies_by_their_bonds": {"O to 3 Ru": 16}}, "search": "The learned potential PET-MAD began 18 scans and 40 guesses with the bonds half made, tried tops in 64 further arrangements of the spectators, and refined the lowest. DFT tried 3 of its lowest paths, and a lower one may exist. Moves between sites, of the spectators too, are taken to be faster than the step.", "known_errors": ["Against 15 barriers of small molecules on Ru, Rh, Ir and NiAl, derived from measurements (three are those of functionals that match molecular beams, one of them RPBE), the mean absolute error was 0.41 eV (46% of the mean size) in rev-vdW-DF2, 0.50 (55%) in r²SCAN+rVV10, 0.35 (39%) in optB88-vdW and 0.16 (18%) in RPBE. On average rev-vdW-DF2 put the 7 from the gas 0.56 eV (77%) too low, the 5 splittings on the surface 0.29 eV (31%) too low and the 3 recombinations 0.28 eV (22%) too high. In rev-vdW-DF2, 29 differences between them of over 0.2 eV (0.87 on average) were 58% off, and 86% had the right sign. So rev-vdW-DF2 missed our pass mark (0.2 eV and 25%, with differences under 50% off and 85% right in sign). RPBE met it. Trends between faces are barely tested. No measured case had a halogen, a precursor or a large ligand, or was on Mo or a silicide.", "In all 26 whole reactions that were checked against tabulated enthalpies (of metal halides, carbonyls and RuO₄), all four methods put the way from the gaseous precursor to the film too far uphill, by a mean 1.6 to 1.9 eV a molecule (47% to 57% of the mean size). Their spread doesn't show this error, and how it's shared among the steps is unknown.", "That check is of clean faces. Among spectators only two values were checked, water's binding among O on Ru and CO's barrier to burning among O on Rh (with 0.44 of a layer, against the measured 0.5), and the mean absolute error was 0.18 eV (20% of the mean size) in rev-vdW-DF2, 0.33 (37%) in r²SCAN+rVV10, 0.18 (21%) in optB88-vdW and 0.27 (30%) in RPBE. These are too few for a pass.", "A lower arrangement may exist. A fragment that is no step's reactant has seldom had such a start.", "Of 161 random states and tops on covered faces, a search twice as long from another seed found one lower by over 0.1 eV for 29 (18%), by 1.12 eV at most, and only a higher one for 25. It found one for 1 of the 2 that had none.", "In 14 random cases with no spin in the narrower cells, VASP's r²SCAN+rVV10 gave the saddles' heights over their two ends within 0.008 eV of this program's on average (1.0% of their mean size), and 0.04 eV at worst."], "outcome": "The top is a saddle that was converged on DFT's forces, with a negative curvature along its mode. DFT relaxations from its two sides gave the structures before and after it. Those could stop at 0.05 eV/Å, so either may be a shelf and no true minimum.", "top_above_the_reactants_eV": {"covered": {"rev-vdW-DF2": 1.01, "r²SCAN+rVV10": 0.99, "optB88-vdW": 1.13, "RPBE": 1.21, "range": "0.22 eV, 20% of their mean size (0.14 eV without RPBE)"}, "clean": {"rev-vdW-DF2": 0.29, "r²SCAN+rVV10": 0.3, "optB88-vdW": 0.34, "RPBE": 0.33}}, "top_above_the_free_molecule_eV": {"covered": {"rev-vdW-DF2": -0.55, "r²SCAN+rVV10": -1.23, "optB88-vdW": -0.34, "RPBE": 2.59, "range": "3.82 eV, 324% of their mean size (0.89 eV without RPBE)", "signs": "differ, but only by RPBE's"}, "clean": {"rev-vdW-DF2": -3.93, "r²SCAN+rVV10": -4.58, "optB88-vdW": -3.66, "RPBE": -1.28}}, "rise_of_the_top_from_the_clean_face_eV": {"rev-vdW-DF2": 3.38, "r²SCAN+rVV10": 3.36, "optB88-vdW": 3.32, "RPBE": 3.87, "range": "0.55 eV, 16% of their mean size (0.06 eV without RPBE)", "signs": "agree"}, "entrance": "PET-MAD pressed the molecule through the layer onto the slab and lifted it off in several ways, and DFT relaxed only the highest point of the lowest one or two, with the height of its centre held and springs that keep its bonds from stretching far, which can raise it. A point whose layer then moved by over 0.8 Å is passed over, so the easiest way in may be lower. It lay 4.3 Å from the slab, and at -0.21 eV against the free molecule in rev-vdW-DF2. So no clear barrier over the gas was seen, but the potential may hide one further in.", "rates": {"about": "By transition-state theory, at kT/h over the highest in free energy of the top and the two sides, with no tunnelling, diffusion or count of equivalent paths. Where two fragments meet, a constant is per site, and is to be multiplied by both coverages. The adsorbate's atoms vibrate harmonically on a rigid slab, with imaginary modes and those under 50 cm⁻¹ raised to that, which understates the entropy of what is loosely bound. They leave out the layer's own vibrations and the entropy of its arrangements. The products apart have no energy here, so no rise to them is counted.", "°C": [200, 300, 400], "forward": {"rev-vdW-DF2_zero_point_change_to_the_top_eV": -0.15, "rev-vdW-DF2_prefactor_over_the_top_at_300_°C_per_s": "4.5e+12", "log10_rate_constant_per_s": {"rev-vdW-DF2": [3.5, 5.1, 6.3], "r²SCAN+rVV10": [3.6, 5.2, 6.4], "optB88-vdW": [2.1, 4.0, 5.3], "RPBE": [1.3, 3.3, 4.8], "range": [2.3, 1.9, 1.6], "range_without_RPBE": [1.5, 1.2, 1.1]}}, "from_the_gas": {"about": "Of an ideal gas that is trapped at every collision, and then either leaves or takes this step, on 15 sites a nm². It assumes a free way to where the path begins, which may be a ready hole in the layer, so the real chance may be orders of magnitude lower.", "collisions_per_site_and_s_at_10_Pa": [5200.0, 4700.0, 4400.0], "log10_chance_per_collision_if_the_way_in_is_free": {"rev-vdW-DF2": [-0.8, -1.8, -2.6], "r²SCAN+rVV10": [0.0, 0.0, 0.0], "optB88-vdW": [-3.0, -3.7, -4.2], "RPBE": [-34.2, -29.4, -26.1], "range": [34.2, 29.4, 26.1], "range_without_RPBE": [3.0, 3.7, 4.2]}}}, "in_rev-vdW-DF2": {"apart": {"Ru(CH2CHCHCH2)(CO)3*": "Ru to 3 Ru; C to 1 Ru (×3); C to 3 Ru", "H*": "H to 3 Ru"}, "along_the_path": {"before": {"eV_against_the_top_on_the_structures_mesh": -0.74, "parting_C9–H10_Å": 1.09, "bonded": "Ru to 3 Ru; C to 1 Ru (×3); C to 3 Ru"}, "top": {"eV_against_the_top_on_the_structures_mesh": 0.0, "parting_C9–H10_Å": 1.59, "bonded": "Ru to 3 Ru; C to 1 Ru (×2); C to 3 Ru (×2); H to 1 Ru"}, "after": {"eV_against_the_top_on_the_structures_mesh": -0.53, "parting_C9–H10_Å": 2.54, "bonded": "Ru to 3 Ru; C to 1 Ru (×2); C to 3 Ru (×2); H to 3 Ru"}}, "at_the_top": {"bonds_to_the_slab_Å": {"Ru1–Ru(s)": [2.62, 2.71, 3.02], "C7–Ru(s)": [2.28], "C9–Ru(s)": [2.1, 2.32, 2.33], "H10–Ru(s)": [1.65], "C12–Ru(s)": [2.2], "C16–Ru(s)": [2.06, 2.07, 2.09]}, "own_bonds_Å": {"Ru1–C2": 2.22, "Ru1–C5": 2.29, "C2–C5": 1.41, "C5–C7": 1.45, "C7–C9": 1.45, "Ru1–C12": 1.94, "C12–O13": 1.18, "Ru1–C14": 1.9, "C14–O15": 1.15, "Ru1–O17": 2.24, "C16–O17": 1.24}, "bader_charge_e": -0.29, "bader_charges_e": {"Ru1": 0.7, "C2": -0.1, "C5": -0.08, "C7": -0.1, "C9": -0.3, "C12": 0.78, "O13": -1.07, "C14": 1.04, "O15": -1.06, "C16": 0.5, "O17": -1.05}, "work_function_eV": {"the_layer_alone": 6.42, "with_it": 5.59}, "wavenumbers_cm-1": "842i 65 70 85 91 123 137 150 182 205 222 252 278 318 362 372 392 411 434 443 448 462 466 478 493 506 528 616 747 803 820 910 935 962 969 1110 1167 1211 1217 1279 1410 1468 1478 1816 1849 2037 2976 3037 3039 3050 3128", "to_the_nearest_spectators_Å": ["H11–O(l) 2.14", "O13–O(l) 2.68", "C16–O(l) 2.70"], "structure_Å": "Ru1 0.00 0.00 2.13; C2 -0.95 0.67 4.02; H3 -1.02 -0.16 4.73; H4 -0.42 1.55 4.38; C5 -1.95 0.79 3.04; H6 -2.70 -0.02 2.95; C7 -2.14 1.96 2.22; H8 -1.45 2.79 2.39; C9 -3.43 2.28 1.63; H10 -4.10 3.72 1.65; H11 -4.28 1.91 2.23; C12 0.89 1.72 2.09; O13 1.39 2.54 2.77; C14 1.39 -0.56 3.30; O15 2.22 -0.88 4.02; C16 -0.78 -2.31 1.30; O17 -0.81 -2.05 2.51; Ru(s) 0.63 1.44 -0.08; Ru(s) 1.94 -0.91 0.00; Ru(s) -0.75 -0.90 -0.21; Ru(s) -2.03 1.38 0.01; Ru(s) -4.78 1.41 -0.05; Ru(s) -3.47 3.73 0.12; Ru(s) -2.11 -3.25 0.01; Ru(s) 0.60 -3.25 0.05; O(l) -6.12 2.23 1.20; O(l) 0.63 4.54 1.16; O(l) -3.48 -2.46 1.20"}}, "notes": ["In RPBE the reactant lies above the free molecule at this structure, so barriers and rates from that state mean little there."], "notes_on_the_results": {"doubts": ["Ru(CH2CHCHCH2)(CO)3* has a ligand that touches its Ru only by another atom than the usual C, which is 2.54 Å away.", "Ru(CH2CHCHCH2)(CO)3* on the clean face has a ligand that touches its Ru only by another atom than the usual C, which is 2.66 Å away."]}, "run_times": ["a search for a fragment's layers with the learned potential PET-MAD (137 atoms): 3,325 s on 16 vCPUs (AMD EPYC).", "anneals by molecular dynamics, and relaxations with a learned potential, and not DFT (116 atoms): 103 s on one shared H100.", "relaxations with a learned potential, and not DFT (116 atoms): 1 s on one shared H100.", "rev-vdW-DF2 relaxation of a slab in our DFT code, 4 runs (116 atoms): 72 to 121 s each on 16 vCPUs (AMD EPYC).", "rev-vdW-DF2 single point on a slab in our DFT code, with a search for lower electronic states, 4 runs (116 to 133 atoms): 48 to 972 s each on 16 vCPUs (AMD EPYC).", "a search for a fragment's poses with the learned potential PET-MAD (117 atoms): 2,322 s on 16 vCPUs (AMD EPYC).", "a search for a step's saddles with the learned potential PET-MAD, 2 runs (117 to 133 atoms): 1,738 to 1,916 s each on 16 vCPUs (AMD EPYC).", "a search for a fragment's poses among spectators with the learned potential PET-MAD (133 atoms): 1,277 s on 16 vCPUs (AMD EPYC).", "rev-vdW-DF2 search for a saddle and its ends in our DFT code, with the learned potential PET-MAD choosing the steps (133 atoms): 1,854 s on 16 vCPUs (AMD EPYC).", "r²SCAN+rVV10 single point on a slab in our DFT code, with a search for lower electronic states, 2 runs (116 to 133 atoms): 282 to 785 s each on 16 vCPUs (AMD EPYC, Intel Xeon).", "optB88-vdW single point on a slab in our DFT code, with a search for lower electronic states, 2 runs (116 to 133 atoms): 92 to 126 s each on 16 vCPUs (AMD EPYC).", "RPBE single point on a slab in our DFT code, with a search for lower electronic states, 2 runs (116 to 133 atoms): 85 to 406 s each on 16 vCPUs (AMD EPYC, Intel Xeon).", "rev-vdW-DF2 force constants of an adsorbate by finite differences in our DFT code, 3 runs (133 atoms): 1,905 to 4,270 s each on 16 vCPUs (Intel Xeon)."]}